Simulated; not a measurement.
{"formula": "RaAl2Sb2O7", "space_group": "R32", "property": "refractive index and optical absorption", "method": {"name": "r²SCAN by independent particles, moved to HSE06's gap, without excitons, local fields, phonons or spin–orbit coupling", "program": "dft", "known_error": "In our tests on 54 crystals with direct gaps over 1.2 eV, it missed the refractive index measured below the gap by 3% on average, while Abbe numbers were about a quarter too high, and absorption near the edge was often only half the measured."}, "notes": ["If p, d or f levels of Sb form a band edge, spin–orbit coupling mixes them, which can shrink the spread between polarisations.", "Coordinates of k are in the reciprocal axes of the conventional cell.", "The remaining notes are on the crystal's structure and ground state.", "Nearly all the compounds of Ra from which the hull is built are copies of like elements' compounds, so a missing competing phase is likelier than usual.", "The gap in r²SCAN is typically 20 to 30% too narrow, by our tests."], "values": {"refractive_index_at_long_wavelengths": 1.81, "electronic_permittivity": 3.27, "refractive_index_at_589_nm": 1.85, "refractive_index_at_589_nm_by_polarisation": {"across c": 1.88, "along c": 1.79}, "birefringence_at_long_wavelengths": 0.077, "birefringence_at_589_nm": 0.092, "abbe_number": 27, "onset_of_direct_absorption_at_1_per_μm_eV": 4.79, "onset_above_band_gap_eV": 0.28, "onset_of_direct_absorption_at_10_per_μm_eV": 4.8, "direct_absorption_at_589_nm_per_μm": 0, "efficiency_of_an_ideal_solar_cell_0.5_μm_thick_by_direct_absorption_percent": 0.0}, "structure": {"cell": {"a": 5.509, "c": 24.323}, "sites": [["Ra", "3a", 0, 0, 0], ["Al", "6c", 0, 0, 0.4296], ["Sb", "6c", 0, 0, 0.2202], ["O", "3b", 0, 0, 0.5], ["O", "18f", 0.0001, 0.5769, 0.9301]], "relaxed_in": "r²SCAN", "starting_structure": "a guess, made by putting other elements into another crystal's structure, with its cell estimated from like compounds, by learned potentials and a fit to DFT's volumes"}, "ground_state": {"method": "r²SCAN", "program": "dft", "energy_above_hull_meV_per_atom": 0, "magnetic_order": "none"}, "notes_on_the_results": {"notes": ["Every transition is moved up by 0.73 eV, which makes the least direct gap 4.79 eV, as in HSE06. The band gap in HSE06 is 4.51 eV, and without phonons nothing is absorbed between the two.", "The transition across r²SCAN's least direct gap, at a point near k = (0.35, 0.35, 0), is allowed: its Kane energy 2|p|²/m is 2.47 eV, as a mean over polarisations (3.7 across c and 0.07 along c). That is summed over the 2 transitions within about 0.03 eV of the lowest.", "Some polarisation reaches 1 per μm at 4.79 eV, and at 5.00 eV all of them do, a spread of 0.21 eV. By axis, it is first reached at 4.79 eV across c and 5.00 eV along c.", "Up to 12 eV, the mean ε₂, smoothed by 0.1 eV, has peaks of 3.9 at 5.4 eV, 2.4 at 6.4 eV, 3.3 at 8.0 eV and 3.0 at 9.1 eV.", "The onsets share the error of HSE06's gap. In our tests on crystals other than halides to which it gave 4 to 6 eV, HSE06 missed 14 measured band gaps by 0.4 eV on average, nearly always too narrow, and 28 edges of absorption by as much, either way."]}, "run_times": {"this_property": ["HSE06 single point with band energies (12 atoms, 36 k-points, bands at 4 k-points): 34 s on 16 vCPUs (Intel Xeon).", "r²SCAN single point with independent-particle optics, 2 runs (12 atoms, 108 k-points): 32 s (1 k-point for the optics, 29 empty bands) and 11 min (48 empty bands, k·p interpolation between the k-points) on 4 vCPUs (Intel Xeon).", "Together these used 56 vCPU-minutes."]}}